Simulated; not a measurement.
{"material": "amorphous Fe₆₉Si₁₇B₁₄", "nominal_atomic_percent": {"B": 14.0, "Fe": 69.0, "Si": 17.0}, "how_its_cells_were_made": "The learned potential PET-OMat-S 1.0 cooled 4 melts of about 100 atoms (starting temperature 2300 to 2500 K) at 63 to 68 K/ps, with its pressure corrected to DFT's, to 45% of their starting temperature, and then to 300 K in a few ps. VASP, in r²SCAN at one k-point, with collinear spin from a ferromagnetic start, then relaxed each glass's atoms and volume at 0 K. So fast a quench leaves more disorder than a real glass has, and the composition may really crystallise or unmix.", "cell": "Number 1 of 4. One cell's values scatter about the glass's.", "atoms_in_the_cell": {"B": 14, "Fe": 69, "Si": 17}, "structure": {"method": "A learned potential's quench, relaxed in r²SCAN by VASP.", "cubic_cell_side_angstrom": 10.294, "positions_angstrom": {"B": [[8.03, 7.33, 5.86], [3.17, 4.78, 4.8], [1.47, 0.6, 1.78], [4.84, 5.26, 9.85], [3.59, 6.55, 10.03], [0.47, 7.99, 0.53], [5.98, 7.21, 3.2], [5.33, 8.99, 8.65], [2.83, 7.3, 2.98], [0.62, 6.04, 4.02], [6.92, 6.68, 1.8], [6.16, 3.22, 4.24], [1.55, 9.39, 0.42], [1.05, 9.44, 4.95]], "Fe": [[7.13, 1.56, 5.05], [5.5, 0.14, 1.27], [8.14, 7.07, 3.63], [6.04, 8.2, 0.49], [8.42, 3.07, 0.74], [7.47, 9.2, 4.98], [4.59, 3.23, 9.1], [7.08, 8.88, 2.56], [7.34, 3.76, 8.63], [3.06, 0.58, 0.52], [6.45, 5.08, 3.26], [8.13, 0.69, 3.0], [4.21, 3.79, 3.03], [9.98, 9.74, 1.64], [3.82, 6.28, 6.34], [8.19, 1.02, 9.06], [1.87, 9.16, 2.79], [5.01, 4.3, 5.38], [2.38, 7.37, 1.13], [5.97, 4.18, 0.98], [8.57, 5.33, 1.83], [2.94, 4.58, 0.51], [6.06, 2.16, 2.55], [3.14, 10.0, 4.99], [4.41, 1.96, 4.97], [7.43, 8.71, 8.98], [4.37, 8.66, 2.65], [9.97, 9.34, 9.45], [2.03, 2.63, 1.87], [0.52, 1.2, 0.0], [4.29, 6.29, 3.93], [4.68, 6.27, 1.56], [1.59, 1.07, 6.17], [3.59, 8.83, 7.3], [5.91, 2.38, 7.19], [10.03, 7.37, 5.38], [3.49, 1.02, 2.87], [6.33, 6.38, 5.33], [8.63, 7.56, 0.73], [3.82, 8.74, 10.1], [5.07, 7.04, 8.67], [5.27, 0.0, 6.17], [9.52, 0.28, 5.6], [0.98, 4.86, 8.67], [6.84, 6.05, 10.0], [9.91, 7.1, 8.63], [0.22, 7.28, 2.59], [9.85, 2.77, 4.83], [6.26, 8.22, 6.9], [7.36, 4.1, 5.86], [8.61, 2.27, 6.88], [1.01, 8.97, 6.98], [4.82, 0.62, 9.11], [0.91, 0.91, 3.78], [7.64, 6.31, 7.68], [2.15, 2.57, 8.9], [2.11, 10.25, 8.74], [0.22, 4.22, 2.83], [3.24, 5.29, 8.41], [0.55, 5.93, 0.64], [2.2, 7.6, 4.89], [8.87, 8.73, 7.15], [9.42, 4.87, 7.02], [8.1, 3.25, 3.2], [9.69, 2.94, 8.89], [3.12, 3.58, 6.68], [2.26, 5.35, 2.95], [1.25, 4.9, 5.46], [1.92, 7.62, 9.09]], "Si": [[0.71, 3.13, 6.93], [9.53, 9.12, 3.74], [5.59, 4.97, 7.53], [9.04, 5.13, 4.55], [7.32, 0.23, 7.08], [9.94, 1.94, 2.16], [7.92, 9.98, 0.63], [0.61, 3.61, 0.42], [1.44, 6.62, 7.03], [2.16, 2.89, 4.34], [6.44, 2.04, 10.24], [5.61, 0.14, 3.77], [3.65, 1.3, 7.25], [4.73, 8.23, 5.11], [4.24, 2.48, 1.02], [0.0, 0.78, 7.9], [9.0, 5.14, 9.59]]}}, "density": {"method": "The volume that VASP's r²SCAN gave after the learned potential's quench.", "known_error": "Against 31 measured amorphous metals it was 3% high on average, and its root-mean-square error in a change was 9%.", "g_per_cm3": 6.82}}